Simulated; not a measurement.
{"formula": "BaMgSn2", "space_group": "Pnma", "property": "electric field gradients and quadrupole couplings", "method": {"name": "r²SCAN", "program": "dft", "known_error": "In our tests on 74 crystals, 83 quadrupole couplings of various elements lay typically 10% from the measured ones, and within 25% four times in five, though small ones can be far off."}, "notes": ["The gradients are for atoms at rest. Vzz is the tensor's principal value of largest size. A coupling is the size of eQVzz/h, for the isotope's tabulated quadrupole moment Q (Stone, IAEA, INDC(NDS)-0833, 2021). A site's number counts its element's sites in the structure's order.", "Spin–orbit coupling is left out, which can move the gradients at and beside Sn. In our tests it moved some heavy elements' by next to nothing, and Bi's in Bi₂Se₃ by over half."], "caution": "Some of these results are doubtful; see the notes after them.", "structure": {"cell": {"a": 8.541, "b": 4.733, "c": 12.586}, "sites": [["Ba", "4c", 0.1415, 0.25, 0.1305], ["Mg", "4c", 0.0192, 0.25, 0.6416], ["Sn", "4c", 0.1637, 0.25, 0.4317], ["Sn", "4c", 0.1709, 0.25, 0.8433]], "relaxed_in": "r²SCAN", "starting_structure": "a calculated one from the Alexandria database"}, "values": {"sites": {"Ba": {"Vzz_1e21_V_per_m2": 4.15, "asymmetry": 0.11, "isotope": "137Ba", "quadrupole_coupling_size_MHz": 23.7, "highest_NQR_line_MHz": 11.9}, "Mg": {"Vzz_1e21_V_per_m2": 0.64, "asymmetry": 0.41, "Vzz_axis": "along b", "isotope": "25Mg", "quadrupole_coupling_size_MHz": 3.08, "highest_NQR_line_MHz": 0.896}, "Sn1": {"Vzz_1e21_V_per_m2": -17.6, "asymmetry": 0.42}, "Sn2": {"Vzz_1e21_V_per_m2": -19.5, "asymmetry": 0.79}}}, "ground_state": {"method": "r²SCAN", "program": "dft", "energy_above_hull_meV_per_atom": 52, "magnetic_order": "none"}, "notes_on_the_results": {"notes": ["At Ba, Sn1 and Sn2, a coarser mesh of k-points may change the gradient by up to a quarter, or by 0.04 × 10²¹ V/m² where it is small."]}, "run_times": {"this_property": ["r²SCAN single point with electric field gradients, 2 runs (16 atoms): 18 s (180 k-points) and 24 s (384 k-points) on 16 vCPUs."]}}